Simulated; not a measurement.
{"formula": "CaMg(CO3)2", "space_group": "R-3", "property": "point defect", "of": {"defect": "Pm on Ca's site"}, "method": {"name": "HSE06 supercell at one k-point, with the atoms held where r²SCAN left them after a search in PBEsol, and corrected for its size, with the 4f electrons of Pm held in the core, as many as Pm³⁺ has", "program": "VASP 6.6.1, with our DFT code for the band gap and the permittivities, and pydefect 0.10.1 for the correction", "known_error": "This sort of defect wasn't checked systematically, but donors' levels deeper than 0.1 eV were 0.3 eV from measured ones on average, and anion vacancies' 0.5 eV; any level at which the 4f shell of Pm gains or loses an electron is missing, and so is any charge that needs one."}, "notes": ["Charges from +1 to −3 were calculated, in a supercell of 80 atoms whose images lie 9.6 Å apart. There, at one mean-value k-point, away from Γ, VASP relaxed 15 defect structures with PBEsol, and then, with r²SCAN, the best at each charge that the defect held. A relaxation stops, often at its first step in the second functional, once it is predicted to gain under 4 meV more in the first or 8 meV in the second, and that gain is counted. One that runs out of steps may have up to 50 meV left. The size correction (after Kumagai and Oba) uses a static permittivity of 6.4 to 8.0 by axis.", "The 4f electrons of Pm are held in the core, so any band edge, level or trapping that they would bring is left out.", "Only the nearest neighbours are listed, so longer bonds may be left out.", "The remaining notes are on the crystal's structure and ground state.", "The gap in r²SCAN is typically 20 to 30% too narrow, by our tests."], "caution": "Some of these results are doubtful; see the notes after them.", "structure": {"cell": {"a": 4.81, "c": 15.937}, "sites": [["Ca", "3a", 0, 0, 0], ["Mg", "3b", 0, 0, 0.5], ["C", "6c", 0, 0, 0.2427], ["O", "18f", 0.0342, 0.2826, 0.2437]], "relaxed_in": "r²SCAN", "starting_structure": "a measured one from the Crystallography Open Database"}, "values": {"host_band_gap_eV": 7.21, "stable_charges": [1, 0, -1, -2, -3], "transition_levels": [{"charges": "+1/0", "above_valence_band_eV": 5.51, "below_conduction_band_eV": 1.71}, {"charges": "0/-1", "above_valence_band_eV": 5.75, "below_conduction_band_eV": 1.46}, {"charges": "-1/-2", "above_valence_band_eV": 6.8, "below_conduction_band_eV": 0.41}, {"charges": "-2/-3", "above_valence_band_eV": 6.86, "below_conduction_band_eV": 0.35}]}, "ground_state": {"method": "r²SCAN", "program": "our DFT code", "energy_above_hull_meV_per_atom": 0, "magnetic_order": "none"}, "notes_on_the_results": {"notes": ["VASP then ran HSE06 on five of the defect's structures and on the perfect cell, with the atoms held. Those are the states that were stable in r²SCAN or might become so, and the hybrid hasn't tested any other charge. The valence-band top is the perfect cell's highest level, moved by r²SCAN's step from its k-point to the true top, and the gap of 7.2 eV is HSE06's by our DFT code.", "As the Fermi level rises through the gap, the defect's charge goes from +1 to 0, then −1, then −2, then −3. (+1/0) lies 5.51 eV above the valence-band top and 1.71 eV below the conduction-band bottom. (0/−1) lies 5.75 eV above the valence-band top and 1.46 eV below the conduction-band bottom. (−1/−2) lies 6.80 eV above the valence-band top and 0.41 eV below the conduction-band bottom. (−2/−3) lies 6.86 eV above the valence-band top and 0.35 eV below the conduction-band bottom.", "Counting from the valence-band top, the study from r²SCAN's energies, in the same gap, has (+1/0) at 5.26 eV; (0/−1) at 5.64 eV; (−1/−2) at 6.64 eV; (−2/−3) at 6.92 eV.", "At a charge of +1, it has 6 O at 2.37 to 2.40 Å, where Ca had 6 O at 2.38 Å. At a charge of 0, with one unpaired electron and 61% of the atoms' spin on one C, it has 7 O at 2.33 to 2.52 Å, where Ca had 6 O at 2.38 Å, and lies 0.3 Å off the site. At a charge of −1, it has 7 O at 2.27 to 2.64 Å, where Ca had 6 O at 2.38 Å, and lies 0.5 Å off the site. At a charge of −2, with one unpaired electron and 43% of the atoms' spin on one C, it has 7 O at 2.29 to 2.65 Å and 1 C at 2.69 Å, where Ca had 6 O at 2.38 Å, and lies 0.6 Å off the site. At a charge of −3, it has 5 O at 2.27 to 2.70 Å and 2 C at 2.41 to 2.47 Å, where Ca had 6 O at 2.38 Å (of which 1 O is now 2.84 Å away), and lies 0.7 Å off the site.", "At a charge of −2, HSE06 leaves a force of 0.7 eV/Å, net of any in the perfect cell, on an atom, so that state might gain up to some tenths of an eV by relaxing.", "The charge −2 is stable by only 0.03 eV, which is within this method's error, so it may not be stable at all. In the study in r²SCAN, the last electron at a charge of −1, −2 and −3 is bound hardly more deeply, if at all, than one that traps itself in the perfect crystal, which gains 1.54 eV with its self-interaction avoided. So it may belong or pass to the host, and those charges may not be stable. HSE06 often makes so wide a gap too narrow, by a few tenths of an eV or, in the widest, by over 2 eV, so levels may lie further from one edge or both than is given, and one just inside the true gap may be missed."]}, "run_times": {"this_property": ["Our DFT code, r²SCAN single point (10 atoms, 98 k-points): 5 s on 4 vCPUs (AMD EPYC).", "Our DFT code, HSE06 single point with band energies (10 atoms, 4×4×4 k-mesh, bands at 3 k-points): 19 s on 16 vCPUs (AMD EPYC).", "Our DFT code, r²SCAN single point with band energies (10 atoms, 196 k-points, bands at 4 k-points): 6 s on 4 vCPUs (AMD EPYC).", "Our DFT code, r²SCAN DFPT Γ-point phonons, permittivity and Born charges with their ground state (10 atoms, 98 k-points, further k-points of its own for the field's response): 12 s on 16 vCPUs (AMD EPYC).", "pydefect, finite-size charge corrections, 20 runs: 2 to 4 s each on 4 vCPUs, summing to 46 s.", "Its runs, timed or not, include those on the perfect crystal, and the semilocal search for the defect's structures."]}}